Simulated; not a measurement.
{"formula": "CuSnF6", "space_group": "P-1", "property": "lattice thermal conductivity", "of": {"temperature_K": 600}, "method": {"name": "the phonons' Boltzmann equation with three-phonon, four-phonon and isotope scattering but none by spins, and wave-like tunnelling between branches, on forces from r²SCAN", "program": "The DFT code, phono3py 4.13 and FourPhonon 1.3, with our own scripts for the force constants", "known_error": "In our tests near 300 K, some in PBEsol, crystals that were too anharmonic for this method or had imaginary modes came out at 0.3 to 4 times the measured value."}, "notes": ["The forces are those of the antiferromagnetic state that was calculated, at 0 K. Heat that the spins carry is left out, and so is their scattering of phonons. That scattering would lower the lattice's part, above all where the spins are disordered. In our test at 300 K, MnF₂, MnO and MnTe, and NiO and Fe₂O₃ with a U, came out at 0.7 to 1.4 times their measured conductivities, but Cr₂O₃ at 3.4 times.", "An element's sites are numbered in the order in which the structure lists them.", "Wavevectors q are in the reciprocal axes of the conventional cell.", "The values leave out spin–orbit coupling.", "The remaining notes are on the crystal's structure and ground state.", "r²SCAN can choose the wrong magnetic order, or give one to a crystal that really has none."], "caution": "Some of these results are doubtful; see the notes after them.", "structure": {"cell": {"a": 5.023, "b": 5.081, "c": 5.404, "alpha": 63.18, "beta": 89.68, "gamma": 62.08}, "sites": [["Cu", "1a", 0, 0, 0], ["Sn", "1f", 0.5, 0, 0.5], ["F", "2i", 0.1212, 0.1247, 0.2484], ["F", "2i", 0.2435, 0.1371, 0.7519], ["F", "2i", 0.4056, 0.4703, 0.2645]], "relaxed_in": "r²SCAN", "starting_structure": "a measured one from the Crystallography Open Database"}, "values": {"conductivity_W_per_m_K": null}, "ground_state": {"method": "r²SCAN", "program": "dft", "energy_above_hull_meV_per_atom": 0, "magnetic_order": "antiferromagnetic", "kind_of_order_is_decided_in_this_method": false}, "notes_on_the_results": {"notes": ["The conductivity isn't settled, since at 600 K the calculated widths of its phonons are on average 8.4% of their frequencies, and we trust this perturbation theory only up to 8%. The fitted force constants give no imaginary phonon.", "The solution itself came to 2.20 W/(m K), as a mean over directions. That and the figures below may be far off, and count as no values. In our tests, crystals that were too anharmonic mostly came out at 0.4 to 0.9 times their measured conductivities, but CuI at 4 times. The force constants were fitted to the forces in 86 randomly displaced supercells, with Born charges found by perturbation theory with PBEsol+U, on the crystal as relaxed in that, with a U of 7 eV on Cu.", "By direction, the solution came to 2.26 W/(m K) along a, 1.88 along b and 2.80 along c, and its principal values are 1.52, 2.26 and 2.81. The lowest lies 5° from the normal to a and c.", "The heat capacity is 3.00 MJ/(m³ K). In displacements as large as classical thermal motion's, the cubic forces are 28% of the harmonic ones. The strongest bonds set that figure, which says little of a loosely held atom. Over all the modes, most of which carry little heat, the phonons' widths are on average 8.4% of their frequencies. Four-phonon collisions make 21% of the scattering of those that carry the heat.", "Half of the heat is carried by phonons below 59 cm⁻¹, and nine tenths below 236, in a spectrum that reaches 643. Half is carried by free paths of over 5.2 nm, in modes that hold 2.3% of the heat capacity. Half is carried by phonons that are faster than 2.4 km/s, and half by those that live longer than 2.0 ps. These medians follow whichever modes still carry the heat, so more scattering can raise them.", "By frequency, in steps of 50 cm⁻¹ from zero, the shares of the heat are 41, 37, 6, 4, 3, 1, 1, 1, 1 and 1%, with 5% above 500. By branch, counted from the lowest at each wavevector, the first 6 carry 30, 28, 21, 2, 1 and 1%, and the other 18 together 16%.", "These are the 8 modes with the largest shares of the heat on this mesh of 1,331 wavevectors, each with its number of equivalent wavevectors, its frequency, speed and lifetime, and their joint share: branch 3 at q = (0, 0, 1/11), ×2, 28 cm⁻¹, 4.6 km/s, 12 ps, 1.6%; branch 3 at q = (0, 1/11, 1/11), ×2, 25 cm⁻¹, 4.5 km/s, 10 ps, 1.4%; branch 3 at q = (1/11, 0, 0), ×2, 22 cm⁻¹, 4.1 km/s, 11 ps, 1.2%; branch 2 at q = (1/11, 0, 0), ×2, 21 cm⁻¹, 4.0 km/s, 10 ps, 1.1%; branch 2 at q = (1/11, 1/11, 1/11), ×2, 17 cm⁻¹, 2.2 km/s, 28 ps, 0.8%; branch 1 at q = (0, 1/11, 0), ×2, 13 cm⁻¹, 1.8 km/s, 39 ps, 0.8%; branch 1 at q = (1/11, 1/11, 0), ×2, 17 cm⁻¹, 3.0 km/s, 13 ps, 0.8%; branch 3 at q = (1/11, 1/11, 0), ×2, 23 cm⁻¹, 3.4 km/s, 9.8 ps, 0.8%. The modes nearest Γ also stand for the longer waves that the mesh misses, so their shares, and those of the lowest frequencies, depend on the mesh. The four-phonon rates are sampled at random, so the lifetime and share of a mode that is scattered mostly that way can be far off.", "It would be 22% higher without four-phonon scattering, the same with one isotope of each element, and 1% lower by relaxation times, which treat every collision as resisting the flow. Tunnelling between modes gives 24% of it, or 0.52 W/(m K), which is left out of the shares of the heat above. Our own correction for the longest sound waves, which phono3py's mesh samples poorly, gives 6% of the conductivity. In grains of 100 nm, whose walls scatter every phonon, it is 2.03 W/(m K), or 92% as much. Of the heat in those grains, tunnelling aside, half is carried below 62 cm⁻¹ and nine tenths below 272, and the lowest three branches carry 77%. With the bulk crystal's tunnelling, the conductivity within such a grain is 2.10 W/(m K) along a, 1.75 along b and 2.56 along c. Tunnelling isn't calculated again for the mean values without four-phonon scattering, with one isotope of each element and in grains, but is held at 0.52 W/(m K).", "By the fitted force constants, the lowest optical mode at Γ is 108 cm⁻¹, with 100% of its kinetic energy on F (42% on F2 and 35% on F1); and the lowest mode of the waves that double the cell, at q = (0, 1/2, 0), is 47 cm⁻¹, with 46% of its kinetic energy on Sn, 30% on F (14% on F2 and 13% on F1) and 24% on Cu.", "At 600 K its phonons are strongly damped. Heat then also shifts their frequencies, which is left out, and can change the value by a third or more.", "A separate calculation of its harmonic spectrum, by frozen waves, found no imaginary mode at its own wavevectors.", "The remaining notes are on the crystal's structure and ground state.", "The magnetic order is undecided, since the lowest states are too close to rank with confidence.", "The gap depends on the order: in r²SCAN and on the same k-points, another state, with a net moment of 1.0 μB per formula unit, has a gap that is 0.14 eV narrower.", "Without a U, the gap in r²SCAN of a compound with moments on an open d shell can be several times too narrow."]}, "run_times": {"this_property": ["Drawing of randomly displaced supercells: 2 s on 4 vCPUs (AMD EPYC).", "r²SCAN single point, 90 runs (spin-polarised): from 14 s (48 atoms, 2×2×2 k-mesh) to 97 s (80 atoms, 18 k-points) on 16 vCPUs (AMD EPYC), summing to 55 min.", "PBEsol+U single point, 4 runs (16 atoms, spin-polarised): from 7 s (24 k-points, light settings) to 17 s (48 k-points) on 4 vCPUs (AMD EPYC), summing to 46 s.", "PBEsol+U single point (16 atoms, 192 k-points, spin-polarised): 15 s on 16 vCPUs (AMD EPYC).", "PBEsol+U search for the lowest filling of the orbitals, 2 runs (16 atoms, 18 k-points, spin-polarised, light settings): 5 to 36 s each on 4 vCPUs (AMD EPYC).", "PBEsol+U relaxation (16 atoms, 48 k-points, spin-polarised, 7 steps): 12 s on 16 vCPUs (AMD EPYC).", "PBEsol+U single point with band energies, 2 runs (16 atoms, 192 k-points, spin-polarised): 15 s (bands at 21 k-points) and 35 s (bands at 132 k-points) on 16 vCPUs (AMD EPYC).", "PBEsol+U DFPT permittivity and Born charges with their ground state (16 atoms, 48 k-points, spin-polarised): 1.9 min on 16 vCPUs (AMD EPYC).", "phono3py and FourPhonon, phonon Boltzmann transport with three-phonon scattering and randomly sampled four-phonon processes, after a fit of force constants to given forces (8 atoms, 1,331 three-phonon q-points): 12 min on 16 vCPUs (Intel Xeon).", "Together these used 19 vCPU-hours."]}}